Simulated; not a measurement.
{"formula": "CsFe3(SeO3)2F6", "space_group": "P-3m1", "property": "band gap", "method": {"name": "HSE06, without phonons or spin–orbit coupling", "program": "dft", "known_error": "In our tests on 44 magnetic insulators of 3d metals, HSE06 missed the measured gap, mostly an edge of absorption, by 0.7 eV on average, and was usually too wide."}, "notes": ["The least direct gap is taken within one spin.", "Excitations within a partly filled d shell can absorb light far below this gap.", "The remaining notes are on the crystal's structure and ground state.", "r²SCAN+U can choose the wrong magnetic order, or give one to a crystal that really has none."], "caution": "The crystal's structure or ground state is in some doubt; see the notes after the results.", "values": {"band_gap_eV": 3.73, "gap_type": "between opposite spins", "valence_top_at": "Γ", "conduction_bottom_at": "Γ", "least_direct_gap_eV": 3.82, "least_direct_gap_at": "M", "sizes_of_the_largest_moments_within_atomic_spheres_μB": {"Fe": 4.11, "O": 0.12}}, "structure": {"cell": {"a": 5.48, "c": 10.598}, "sites": [["Cs", "1a", 0, 0, 0], ["Fe", "1b", 0, 0, 0.5], ["Fe", "2d", "1/3", "2/3", 0.2775], ["Se", "2d", "1/3", "2/3", 0.7436], ["O", "6i", 0.4917, 0.5083, 0.8202], ["F", "6i", 0.1667, 0.8333, 0.3947]], "relaxed_in": "r²SCAN+U (U = 2.5 eV on Fe)", "starting_structure": "a calculated one from the Open Quantum Materials Database"}, "ground_state": {"method": "r²SCAN+U", "program": "dft", "energy_above_hull_meV_per_atom": 0, "band_gap_eV": 2.61, "magnetic_order": "ferrimagnetic", "kind_of_order_is_decided_in_this_method": false}, "notes_on_the_results": {"notes": ["The valence top is in the minority spin, and the conduction bottom in the other.", "The remaining notes are on the crystal's structure and ground state.", "The magnetic order is undecided, since the lowest states are too close to rank with confidence."]}, "run_times": {"this_property": ["HSE06 single point with band energies (18 atoms, 36 k-points, bands at 4 k-points, spin-polarised): 68 s on 16 vCPUs (AMD EPYC)."]}}